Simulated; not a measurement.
{"formula": "Cs8In2O7", "space_group": "P2_1/c", "property": "band gap under pressure", "method": {"name": "r²SCAN+rVV10, from cells of slightly less and more volume with the shape and atoms relaxed, at 0 K", "program": "dft", "known_error": "In our tests of r²SCAN on nine mostly stiff crystals without moments, the gap's dE/d ln V was on average 1.0 eV from the measured one and its dE/dP 7 meV per GPa, though a soft crystal's error per GPa can be many times that."}, "notes": ["The remaining notes are on the crystal's structure and ground state.", "The gap in r²SCAN+rVV10 is typically 20 to 30% too narrow, by our tests."], "values": {"gap_slope_with_pressure_meV_per_GPa": 122, "gap_slope_with_log_volume_eV": -4.2, "least_direct_gap_slope_with_log_volume_eV": -4.5, "hydrostatic_bulk_modulus_GPa": 34.4}, "structure": {"cell": {"a": 7.427, "b": 18.673, "c": 7.204, "beta": 118.91}, "sites": [["Cs", "4e", 0.2201, 0.1932, 0.4563], ["Cs", "4e", 0.2334, 0.504, 0.9674], ["Cs", "4e", 0.2436, 0.7085, 0.9635], ["Cs", "4e", 0.36, 0.085, 0.0085], ["In", "4e", 0.1471, 0.5979, 0.5012], ["O", "2a", 0, 0, 0], ["O", "4e", 0.0406, 0.1781, 0.9856], ["O", "4e", 0.1579, 0.6077, 0.2211], ["O", "4e", 0.4325, 0.5986, 0.7678]], "relaxed_in": "r²SCAN+rVV10", "starting_structure": "a calculated one from the Materials Project"}, "ground_state": {"method": "r²SCAN+rVV10", "program": "dft", "energy_above_hull_meV_per_atom": 0, "band_gap_eV": 2.51, "magnetic_order": "none"}, "notes_on_the_results": {"notes": ["With 2% less and more volume (steps of 0.02 in ln V), and the shape and atoms relaxed, the pressure changes by +0.72 and −0.65 GPa, which is a bulk modulus of 34.4 GPa. Each 1% of volume changes a by 0.27%, b by 0.31% and c by 0.42%, and the angles too.", "The r²SCAN+rVV10 gap changes by +85 meV when squeezed and by −83 meV when stretched, so dE/d ln V is −4.20 eV and dE/dP is 122.1 meV per GPa.", "The least direct gap changes by +91 meV when squeezed and by −89 meV when stretched, so its dE/d ln V is −4.50 eV and its dE/dP is 131.1 meV per GPa."]}, "run_times": {"this_property": ["r²SCAN+rVV10 relaxation in a fixed cell, 7 runs (34 atoms, 42 k-points): from 23 s (3 steps) to 2.6 min (4 steps) on 16 vCPUs, summing to 9.7 min.", "r²SCAN+rVV10 single point with band energies, 3 runs (34 atoms, 12 k-points): from 30 s to 49 s (both of those: bands at 41 k-points) on 16 vCPUs (Intel Xeon), summing to 2.0 min.", "Together these used 3.1 vCPU-hours."]}}